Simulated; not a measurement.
{"formula": "Mn2Cm2O7", "space_group": "Fd-3m", "property": "magnetic ordering temperature, exchange couplings and magnons", "method": {"name": "r²SCAN linear response, with a classical Monte Carlo", "program": "The DFT code and UppASD 6.0.2", "known_error": "For each of ten metals of 3d elements in our tests, it gave too high an ordering temperature, by a factor of up to two, and for SrFeO₃ by four."}, "notes": ["These values belong to the calculated collinear order, which may well not be the real one, and another order would have others.", "The spins are turned slightly, with all the electrons free to relax, and the energy is mapped on E = −Σ J e·e over pairs of unit vectors, so a positive J favours parallel spins.", "The response is on a k-mesh of 343 points, with 232 empty bands and a smearing of 0.1 eV.", "The response leaves out the U with which the crystal was relaxed.", "The Curie–Weiss temperature is much rougher than an ordering temperature, and can have the wrong sign where couplings compete.", "The remaining notes are on the crystal's structure and ground state.", "Nearly all the compounds of Cm from which the hull is built are copies of like elements' compounds, so a missing competing phase is likelier than usual.", "r²SCAN+U can choose the wrong magnetic order, or give one to a crystal that really has none."], "caution": "Some of these results are doubtful; see the notes after them.", "structure": {"origin_choice": 2, "cell": {"a": 10.128}, "sites": [["Mn", "16c", 0, 0, 0], ["Cm", "16d", 0.5, 0.5, 0.5], ["O", "8b", 0.375, 0.375, 0.375], ["O", "48f", 0.3259, 0.125, 0.125]], "relaxed_in": "r²SCAN+U (U = 1.7 eV on Mn)", "starting_structure": "a guess, made by putting other elements into another crystal's structure, with its cell estimated from like compounds, by learned potentials and a fit to DFT's volumes"}, "values": {"curie_temperature_K": null}, "ground_state": {"method": "r²SCAN+U", "program": "dft", "energy_above_hull_meV_per_atom": 19, "magnetic_order": "ferromagnetic", "kind_of_order_is_decided_in_this_method": false}, "notes_on_the_results": {"notes": ["Because of the f moments of Cm, none of the figures below is given as a value.", "An oxide or a halide without a gap is often a false metal, whose couplings can be far from the real crystal's.", "In this calculation it is a metal. Its spins are Mn 3.07 and Cm 6.92 μB, with what they induce around them. Spin–orbit coupling is left out, and the functional describes the f moments of Cm badly, so what follows may be far from the truth.", "The chief couplings in meV, each with the first atom's number of such neighbours: Mn–Mn +5.65 (6 at 3.58 Å), −0.31 (12 at 6.20 Å), +0.51 (6 at 7.16 Å), −0.42 (6 at 7.16 Å); Mn–Cm +4.49 (6 at 3.58 Å), +0.13 (6 at 5.06 Å); Cm–Cm −5.58 (6 at 3.58 Å).", "All of one atom's couplings add up to: Mn +58.7, Cm −5.22 meV. The model fades them out between 7 and 14 Å, and each sum is of the faded ones, though the chief couplings are given whole.", "Cooled in UppASD, the model ends in a spiral or canted state, 2.1 meV per spin below this order. That gain is 13.8% of the cooled state's energy. In that state the Cm–Cm pairs at 3.58 Å that are parallel in this order have a mean cosine of +0.10, and the Mn–Cm pairs at 3.58 Å that are parallel in this order have a mean cosine of +0.64.", "In a classical Monte Carlo (UppASD) the cooled state orders at 96 K, against 159 K in mean field. That state isn't the collinear order that was calculated. Couplings from small turns may not hold so far from the calculated order, so they suggest only that turning some spins would lower it. The Curie–Weiss temperature is −8.0 K.", "The remaining notes are on the crystal's structure and ground state.", "The magnetic order is undecided, since the lowest states are too close to rank with confidence.", "The Mn ions lie on a symmetry axis and, by a rough count from the net moment, may have their d level partly filled, and no run started from a Jahn–Teller distortion that alternates from ion to ion. So r²SCAN+U could have missed a gap that needs such a distortion, or an order of the orbitals or charges.", "The crystal comes out as a metal with its U, which suits insulators: a U favours moments, and an order of charges or orbitals that would open a gap can be missed.", "Spin–orbit coupling takes the ground state's density of states at the Fermi level from 0.02 to 0.05 per eV per atom."]}, "run_times": {"this_property": ["r²SCAN single point (22 atoms, 4×4×4 k-mesh, spin-polarised, light settings): 50 s on 4 vCPUs (Intel Xeon).", "r²SCAN single point with exchange couplings (22 atoms, 7×7×7 k-mesh, spin-polarised): 42 min on 16 vCPUs (Intel Xeon).", "UppASD, classical Heisenberg Monte Carlo temperature scan with the model's ground state (8 spins and 1,472 couplings per cell, supercells of some thousands of spins): 35 s on 16 vCPUs (AMD EPYC).", "Together these used 11 vCPU-hours."]}}